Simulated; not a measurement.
{"formula": "CrAsO4", "space_group": "Cmcm", "property": "relaxed structure and formation energy", "method": {"name": "r²SCAN+U (U = 1 eV on Cr)", "program": "dft", "known_error": "On oxides and halides with a U in our tests, it missed measured formation enthalpies by 0.03 eV per atom and volumes by 1% on average. Its competing phases and elements may have used any of our builds. Put on one zero, their energies agreed within 0.13 meV per atom in nine of ten, but about one magnetic run in fifty ended in another state."}, "notes": ["A learned potential took the relaxation's first steps, and DFT finished it. No distortion of lower symmetry was looked for, except any that an order of spins or orbitals brings, so the crystal may be unstable against one.", "The hull is built from a list of measured and predicted phases of these elements, in the same method. Most of those were relaxed by a learned potential and then loosely by DFT, which in a few left the potential's cell as it was.", "The energies of the metals with a U, and of O₂, F₂ and Cl₂, each have a shift that is fitted to measured formation enthalpies.", "A label such as O1 counts that element's sites, in the structure's order.", "The formation energy is relative to Cr's fitted energy, black As (not its usual form) and O₂'s fitted energy.", "Its gap is called direct or indirect in the zone of the magnetic cell, which is twice as large as the crystal's primitive cell and folds its bands.", "In our tests on oxides, the gap in r²SCAN with a U missed measured ones by 0.5 eV on average, and was about as often too wide as too narrow.", "r²SCAN+U can choose the wrong magnetic order, or give one to a crystal that really has none."], "structure": {"cell": {"a": 5.389, "b": 8.073, "c": 6.136}, "sites": [["Cr", "4a", 0, 0, 0], ["As", "4c", 0, 0.3481, 0.25], ["O", "8f", 0, 0.24, 0.0204], ["O", "8g", 0.2451, 0.9794, 0.25]], "relaxed_in": "r²SCAN+U (U = 1 eV on Cr)", "before_relaxation": {"source": "a calculated one from the Alexandria database", "space_group": "Cmcm", "cell": {"a": 5.454, "b": 8.22, "c": 6.322}, "sites": [["Cr", "4a", 0, 0, 0], ["As", "4c", 0, 0.3466, 0.25], ["O", "8f", 0, 0.2398, 0.0219], ["O", "8g", 0.2437, 0.9787, 0.25]]}}, "values": {"formation_energy_eV_per_atom": -1.815, "energy_above_hull_meV_per_atom": 21, "band_gap_eV": 2.53, "gap_is_direct": true, "least_direct_gap_eV": 2.53, "density_g_per_cm3": 4.75, "volume_Å3_per_atom": 11.12, "magnetic_order": "antiferromagnetic", "kind_of_order_is_decided_in_this_method": true, "net_moment_μB_per_formula_unit": 0.0, "dimensions_of_bonding": 3, "is_polar": false, "nearest_neighbours_Å": {"As–O": 1.66, "Cr–O": 1.94}, "neighbours": {"Cr": "6 O (2 at 1.94 and 4 at 2.03 Å) [CrO₆ octahedron, angles 81 to 99°]", "As": "4 O (2 at 1.66 and 2 at 1.73 Å) [AsO₄ tetrahedron, angles 105 to 116°]", "O1": "1 As at 1.66 Å and 1 Cr at 1.94 Å (As–O–Cr 125°)", "O2": "1 As at 1.73 Å and 2 Cr at 2.03 Å"}, "shortest_distances_of_other_pairs_Å": {"Cr–Cr": 3.07}, "lowest_mixture_of_other_formulas": [{"formula": "Cr2AsO6", "space_group": "P2_1", "share_of_atoms": 0.75, "formation_energy_eV_per_atom": -1.924, "structure_is_from": "our own calculations"}, {"formula": "AsO2", "space_group": "Pnma", "share_of_atoms": 0.25, "formation_energy_eV_per_atom": -1.337, "structure_is_from": "the Materials Project"}], "energy_above_that_mixture_meV_per_atom": -38}, "measured": ["Measured on CrAsO4 (phase not stated): formation enthalpy -1062.1 kJ/mol (298.15 K)."], "notes_on_the_results": {"notes": ["Through its 6 O, Cr shares edges with 2 Cr, and corners with 6 As. Through its 4 O, As shares corners with 6 Cr.", "The crystal lies 21 meV per atom above another structure of this formula, one from our own calculations in space group Pbcn. That structure has a formation energy of −1.836 eV per atom and 9.6 Å³ per atom, and is listed with 24 atoms in its primitive cell. On its own mesh of k-points, that structure's gap is 2.9 eV in r²SCAN+U (a full calculation may find another magnetic order, and a gap that differs by about 1 eV).", "Another structure of this formula, one from the Materials Project in space group Imma, lies 4 meV per atom below the crystal, which counts as a tie, and its volume is about 15% larger.", "The relaxed crystal is itself among the listed phases, one built by analogy with a form of CrPO₄.", "Occupations of the d shells' natural orbitals, out of 1 for each spin, with U = 1 eV on Cr: Cr, majority 0.98 × 2, 0.97, 0.30, 0.27 and minority 0.24, 0.21, 0.10, 0.09, 0.06."]}, "run_times": {"relaxation_and_ground_state": ["The learned potential PET-OMat, first guess at the structure, which DFT may not use (12 atoms): 8 s on 4 vCPUs (AMD EPYC).", "r²SCAN+U single point, 15 runs: from 6 s (12 atoms, 48 k-points, light settings) to 22 s (24 atoms, 32 k-points, spin-polarised, light settings) on 4 vCPUs (AMD EPYC), summing to 3.4 min.", "r²SCAN+U single point (24 atoms, 144 k-points, spin-polarised): 19 s on 16 vCPUs (Intel Xeon).", "r²SCAN+U relaxation (12 atoms, 60 k-points, spin-polarised, 7 steps): 19 s on 4 vCPUs (AMD EPYC).", "r²SCAN+U relaxation (24 atoms, 36 k-points, spin-polarised, 6 steps): 16 s on 16 vCPUs (AMD EPYC).", "r²SCAN+U single point with band energies, 2 runs (24 atoms, 144 k-points, spin-polarised): 16 s (bands at 22 k-points) and 42 s (bands at 102 k-points) on 16 vCPUs (AMD EPYC).", "Together these used 40 vCPU-minutes."]}}